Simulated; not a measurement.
{"series": "on α-cristobalite SiO₂(101) with 4.9 single silanols per nm²: first SiH₂(NHtBu)₂ binds at O–H and loses NHtBu as tBuNH₂; and in this step HY replaces the grafted group's NHtBu with Y, releasing tBuNH₂", "what_changes": "the molecule HY", "about": "These values are gathered from the members' own records, and the series may have further members that aren't given here. A pair of members is compared in the methods that have both. The methods disagree on it if two put it in opposite orders, each by more than any stated margin, and it's otherwise too close to tell if one is within that margin. Signs are counted likewise. A percentage is null where the mean size is within the margin. Agreement between methods doesn't show that they're right.", "quantities": [{"quantity": "the barrier from the lowest earlier minimum on the surface to the saddle, in eV", "methods_and_checks": ["Plane-wave PAW DFT on slabs in VASP 6.6.1, with no zero-point terms. A learned potential proposed the structures, r²SCAN+rVV10 converged them, and any other method is a single point on those. This sort of step missed our check against measurements. Against 4 measured apparent activation energies, of silanes with silica's OH and of water with Al–CH₃, with zero-point terms added, r²SCAN+rVV10 was off by 0.27 eV on average (31% of their mean size), and too low in 2. On the same structures the error was 0.26 eV (30%) in HSE06-D3(BJ), 0.28 eV (33%) in rev-vdW-DF2, 0.48 eV (56%) in RPBE. Of 5 differences over 0.3 eV between those cases, r²SCAN+rVV10 had the right sign in 3, and was off by 0.45 eV (55%) on average. One reference was measured in supercritical CO₂, and one is our slope through two measured rates. No barrier of a metal precursor, or on a nitride, was checked. As a rough test of energies, one molecule's ligand exchanges in r²SCAN+rVV10 released this share of a whole cycle's measured heat, which includes the film's condensation: 72% for Al₂O₃. These checks, and any counts of repeated searches, are from calculations in our DFT code, another code. On our DFT code's structures for 81 cases, VASP's barriers and energies differed from that code's by a mean 0.016 eV in r²SCAN+rVV10 (1.4% of their mean size), by 0.009 eV or less in HSE06-D3(BJ) and RPBE (under 1%), and by 0.031 eV in rev-vdW-DF2 (3%). In the 38 quickest of 64 cases that were repeated whole, r²SCAN+rVV10's values differed by a median 0.013 eV (1%). But three of those searches ended with another path or site, and had values up to fourfold, or 1.5 eV, apart. RPBE has no dispersion term, so can put a state that dispersion binds, as it does a large adsorbed molecule, far too high. The methods' agreement is therefore also counted without it. A value “on a cluster” is a hybrid's on the slab, corrected to the named method on a cluster that is cut from it, and so isn't independent of that hybrid's."], "members": [{"member": "HCOOH", "note": "Only a later part of the step has a saddle."}, {"member": "H₂", "note": "Its own record lists a doubt.", "r²SCAN+rVV10": 1.62, "CCSD(T) on a cluster": 1.8, "HSE06-D3(BJ)": 1.58, "rev-vdW-DF2": 1.59, "RPBE": 1.72, "ωB97M-V on a cluster": 1.67}, {"member": "H₂O₂", "note": "Only a part of the step has a saddle."}, {"member": "MeOH", "note": "Only a part of the step has a saddle."}, {"member": "N₂H₄", "r²SCAN+rVV10": 0.57, "CCSD(T) on a cluster": 0.77, "HSE06-D3(BJ)": 0.69, "rev-vdW-DF2": 0.58, "RPBE": 0.88, "ωB97M-V on a cluster": 0.74}, {"member": "iPrOH", "note": "Its own record lists a doubt.", "r²SCAN+rVV10": 0.72, "HSE06-D3(BJ)": 0.82, "rev-vdW-DF2": 0.68, "RPBE": 1.08, "ωB97M-V on a cluster": 0.83}], "agreement": {"margin": 0.03, "all methods but CCSD(T) on a cluster and RPBE and ωB97M-V on a cluster": {"on_each_member's_sign": {"agree": 3, "disagree": 0}, "on_each_pair's_order": {"agree": 3, "disagree": 0}}, "all methods": {"on_each_member's_sign": {"agree": 3, "disagree": 0}, "on_each_pair's_order": {"agree": 3, "disagree": 0}}, "HSE06-D3(BJ) against r²SCAN+rVV10": {"on_each_member's_sign": {"agree": 3, "disagree": 0}, "on_each_pair's_order": {"agree": 3, "disagree": 0}, "mean_difference": 0.06, "mean_absolute_difference_as_percent_of_the_mean_size": 8.9, "mean_absolute_difference_in_changes_between_members_as_percent_of_their_mean_size": 15.2}, "rev-vdW-DF2 against r²SCAN+rVV10": {"on_each_member's_sign": {"agree": 3, "disagree": 0}, "on_each_pair's_order": {"agree": 3, "disagree": 0}, "mean_difference": -0.02, "mean_absolute_difference_as_percent_of_the_mean_size": 2.7, "mean_absolute_difference_in_changes_between_members_as_percent_of_their_mean_size": 4.8}, "RPBE against r²SCAN+rVV10": {"on_each_member's_sign": {"agree": 3, "disagree": 0}, "on_each_pair's_order": {"agree": 3, "disagree": 0}, "mean_difference": 0.257, "mean_absolute_difference_as_percent_of_the_mean_size": 26.5, "mean_absolute_difference_in_changes_between_members_as_percent_of_their_mean_size": 24.8}, "ωB97M-V on a cluster against r²SCAN+rVV10": {"on_each_member's_sign": {"agree": 3, "disagree": 0}, "on_each_pair's_order": {"agree": 3, "disagree": 0}, "mean_difference": 0.11, "mean_absolute_difference_as_percent_of_the_mean_size": 11.3, "mean_absolute_difference_in_changes_between_members_as_percent_of_their_mean_size": 11.4}, "CCSD(T) on a cluster against r²SCAN+rVV10": {"on_each_member's_sign": {"agree": 2, "disagree": 0}, "on_each_pair's_order": {"agree": 1, "disagree": 0}, "mean_difference": 0.19, "mean_absolute_difference_as_percent_of_the_mean_size": 17.4, "mean_absolute_difference_in_changes_between_members_as_percent_of_their_mean_size": 1.9}}}, {"quantity": "the largest rise on the whole way from the reactants to the products, any desorption included, in eV", "methods_and_checks": ["Plane-wave PAW DFT on slabs in VASP 6.6.1, with no zero-point terms. A learned potential proposed the structures, r²SCAN+rVV10 converged them, and any other method is a single point on those. This sort of step missed our check against measurements. Against 4 measured apparent activation energies, of silanes with silica's OH and of water with Al–CH₃, with zero-point terms added, r²SCAN+rVV10 was off by 0.27 eV on average (31% of their mean size), and too low in 2. On the same structures the error was 0.26 eV (30%) in HSE06-D3(BJ), 0.28 eV (33%) in rev-vdW-DF2, 0.48 eV (56%) in RPBE. Of 5 differences over 0.3 eV between those cases, r²SCAN+rVV10 had the right sign in 3, and was off by 0.45 eV (55%) on average. One reference was measured in supercritical CO₂, and one is our slope through two measured rates. No barrier of a metal precursor, or on a nitride, was checked. As a rough test of energies, one molecule's ligand exchanges in r²SCAN+rVV10 released this share of a whole cycle's measured heat, which includes the film's condensation: 72% for Al₂O₃. These checks, and any counts of repeated searches, are from calculations in our DFT code, another code. On our DFT code's structures for 81 cases, VASP's barriers and energies differed from that code's by a mean 0.016 eV in r²SCAN+rVV10 (1.4% of their mean size), by 0.009 eV or less in HSE06-D3(BJ) and RPBE (under 1%), and by 0.031 eV in rev-vdW-DF2 (3%). In the 38 quickest of 64 cases that were repeated whole, r²SCAN+rVV10's values differed by a median 0.013 eV (1%). But three of those searches ended with another path or site, and had values up to fourfold, or 1.5 eV, apart. RPBE has no dispersion term, so can put a state that dispersion binds, as it does a large adsorbed molecule, far too high. The methods' agreement is therefore also counted without it. A value “on a cluster” is a hybrid's on the slab, corrected to the named method on a cluster that is cut from it, and so isn't independent of that hybrid's."], "members": [{"member": "HCOOH", "note": "Only a later part of the step has a saddle."}, {"member": "H₂", "note": "Its own record lists a doubt.", "r²SCAN+rVV10": 1.62, "CCSD(T) on a cluster": 1.8, "HSE06-D3(BJ)": 1.58, "rev-vdW-DF2": 1.59, "RPBE": 1.77, "ωB97M-V on a cluster": 1.67}, {"member": "H₂O₂", "note": "Its own record lists a doubt.", "r²SCAN+rVV10": 0.72, "CCSD(T) on a cluster": 0.67, "HSE06-D3(BJ)": 0.81, "rev-vdW-DF2": 0.7, "RPBE": 0.67, "ωB97M-V on a cluster": 0.7}, {"member": "MeOH", "note": "Its own record lists a doubt.", "r²SCAN+rVV10": 0.72, "CCSD(T) on a cluster": 0.77, "HSE06-D3(BJ)": 0.79, "rev-vdW-DF2": 0.7, "RPBE": 0.87, "ωB97M-V on a cluster": 0.71}, {"member": "N₂H₄", "r²SCAN+rVV10": 1.17, "CCSD(T) on a cluster": 1.17, "HSE06-D3(BJ)": 1.19, "rev-vdW-DF2": 1.12, "RPBE": 0.88, "ωB97M-V on a cluster": 1.18}, {"member": "iPrOH", "note": "Its own record lists a doubt.", "r²SCAN+rVV10": 0.72, "HSE06-D3(BJ)": 0.82, "rev-vdW-DF2": 0.68, "RPBE": 1.08, "ωB97M-V on a cluster": 0.83}], "agreement": {"margin": 0.03, "all methods but CCSD(T) on a cluster and RPBE and ωB97M-V on a cluster": {"on_each_member's_sign": {"agree": 5, "disagree": 0}, "on_each_pair's_order": {"agree": 7, "disagree": 0, "too_close_to_tell": 3}}, "all methods": {"on_each_member's_sign": {"agree": 5, "disagree": 0}, "on_each_pair's_order": {"agree": 5, "disagree": 1, "too_close_to_tell": 4}}, "HSE06-D3(BJ) against r²SCAN+rVV10": {"on_each_member's_sign": {"agree": 5, "disagree": 0}, "on_each_pair's_order": {"agree": 7, "disagree": 0, "too_close_to_tell": 3}, "mean_difference": 0.048, "mean_absolute_difference_as_percent_of_the_mean_size": 6.5, "mean_absolute_difference_in_changes_between_members_as_percent_of_their_mean_size": 15.6}, "rev-vdW-DF2 against r²SCAN+rVV10": {"on_each_member's_sign": {"agree": 5, "disagree": 0}, "on_each_pair's_order": {"agree": 7, "disagree": 0, "too_close_to_tell": 3}, "mean_difference": -0.032, "mean_absolute_difference_as_percent_of_the_mean_size": 3.2, "mean_absolute_difference_in_changes_between_members_as_percent_of_their_mean_size": 3.6}, "RPBE against r²SCAN+rVV10": {"on_each_member's_sign": {"agree": 5, "disagree": 0}, "on_each_pair's_order": {"agree": 5, "disagree": 1, "too_close_to_tell": 4}, "mean_difference": 0.064, "mean_absolute_difference_as_percent_of_the_mean_size": 20.2, "mean_absolute_difference_in_changes_between_members_as_percent_of_their_mean_size": 66.7}, "ωB97M-V on a cluster against r²SCAN+rVV10": {"on_each_member's_sign": {"agree": 5, "disagree": 0}, "on_each_pair's_order": {"agree": 7, "disagree": 0, "too_close_to_tell": 3}, "mean_difference": 0.028, "mean_absolute_difference_as_percent_of_the_mean_size": 4.0, "mean_absolute_difference_in_changes_between_members_as_percent_of_their_mean_size": 14.2}, "CCSD(T) on a cluster against r²SCAN+rVV10": {"on_each_member's_sign": {"agree": 4, "disagree": 0}, "on_each_pair's_order": {"agree": 5, "disagree": 0, "too_close_to_tell": 1}, "mean_difference": 0.045, "mean_absolute_difference_as_percent_of_the_mean_size": 6.6, "mean_absolute_difference_in_changes_between_members_as_percent_of_their_mean_size": 23.5}}}, {"quantity": "the saddle's energy from the gas, in eV", "methods_and_checks": ["Plane-wave PAW DFT on slabs in VASP 6.6.1, with no zero-point terms. A learned potential proposed the structures, r²SCAN+rVV10 converged them, and any other method is a single point on those. This sort of step missed our check against measurements. Against 4 measured apparent activation energies, of silanes with silica's OH and of water with Al–CH₃, with zero-point terms added, r²SCAN+rVV10 was off by 0.27 eV on average (31% of their mean size), and too low in 2. On the same structures the error was 0.26 eV (30%) in HSE06-D3(BJ), 0.28 eV (33%) in rev-vdW-DF2, 0.48 eV (56%) in RPBE. Of 5 differences over 0.3 eV between those cases, r²SCAN+rVV10 had the right sign in 3, and was off by 0.45 eV (55%) on average. One reference was measured in supercritical CO₂, and one is our slope through two measured rates. No barrier of a metal precursor, or on a nitride, was checked. As a rough test of energies, one molecule's ligand exchanges in r²SCAN+rVV10 released this share of a whole cycle's measured heat, which includes the film's condensation: 72% for Al₂O₃. These checks, and any counts of repeated searches, are from calculations in our DFT code, another code. On our DFT code's structures for 81 cases, VASP's barriers and energies differed from that code's by a mean 0.016 eV in r²SCAN+rVV10 (1.4% of their mean size), by 0.009 eV or less in HSE06-D3(BJ) and RPBE (under 1%), and by 0.031 eV in rev-vdW-DF2 (3%). In the 38 quickest of 64 cases that were repeated whole, r²SCAN+rVV10's values differed by a median 0.013 eV (1%). But three of those searches ended with another path or site, and had values up to fourfold, or 1.5 eV, apart. RPBE has no dispersion term, so can put a state that dispersion binds, as it does a large adsorbed molecule, far too high. The methods' agreement is therefore also counted without it. A value “on a cluster” is a hybrid's on the slab, corrected to the named method on a cluster that is cut from it, and so isn't independent of that hybrid's."], "members": [{"member": "HCOOH", "note": "Only a later part of the step has a saddle."}, {"member": "H₂", "note": "Its own record lists a doubt.", "r²SCAN+rVV10": 1.55, "CCSD(T) on a cluster": 1.72, "HSE06-D3(BJ)": 1.49, "rev-vdW-DF2": 1.51, "RPBE": 1.77, "ωB97M-V on a cluster": 1.59}, {"member": "H₂O₂", "note": "Only a part of the step has a saddle."}, {"member": "MeOH", "note": "Only a part of the step has a saddle."}, {"member": "N₂H₄", "r²SCAN+rVV10": -0.35, "CCSD(T) on a cluster": -0.12, "HSE06-D3(BJ)": -0.21, "rev-vdW-DF2": -0.3, "RPBE": 0.55, "ωB97M-V on a cluster": -0.15}, {"member": "iPrOH", "note": "Its own record lists a doubt.", "r²SCAN+rVV10": -0.2, "HSE06-D3(BJ)": -0.07, "rev-vdW-DF2": -0.16, "RPBE": 0.85, "ωB97M-V on a cluster": -0.07}], "agreement": {"margin": 0.03, "all methods but CCSD(T) on a cluster and RPBE and ωB97M-V on a cluster": {"on_each_member's_sign": {"agree": 3, "disagree": 0}, "on_each_pair's_order": {"agree": 3, "disagree": 0}}, "all methods": {"on_each_member's_sign": {"agree": 1, "disagree": 2}, "on_each_pair's_order": {"agree": 3, "disagree": 0}}, "HSE06-D3(BJ) against r²SCAN+rVV10": {"on_each_member's_sign": {"agree": 3, "disagree": 0}, "on_each_pair's_order": {"agree": 3, "disagree": 0}, "mean_difference": 0.07, "mean_absolute_difference_as_percent_of_the_mean_size": 15.7, "mean_absolute_difference_in_changes_between_members_as_percent_of_their_mean_size": 10.5}, "rev-vdW-DF2 against r²SCAN+rVV10": {"on_each_member's_sign": {"agree": 3, "disagree": 0}, "on_each_pair's_order": {"agree": 3, "disagree": 0}, "mean_difference": 0.0167, "mean_absolute_difference_as_percent_of_the_mean_size": 6.2, "mean_absolute_difference_in_changes_between_members_as_percent_of_their_mean_size": 4.7}, "RPBE against r²SCAN+rVV10": {"on_each_member's_sign": {"agree": 1, "disagree": 2}, "on_each_pair's_order": {"agree": 3, "disagree": 0}, "mean_difference": 0.723, "mean_absolute_difference_as_percent_of_the_mean_size": 103.3, "mean_absolute_difference_in_changes_between_members_as_percent_of_their_mean_size": 43.7}, "ωB97M-V on a cluster against r²SCAN+rVV10": {"on_each_member's_sign": {"agree": 3, "disagree": 0}, "on_each_pair's_order": {"agree": 3, "disagree": 0}, "mean_difference": 0.123, "mean_absolute_difference_as_percent_of_the_mean_size": 17.6, "mean_absolute_difference_in_changes_between_members_as_percent_of_their_mean_size": 8.4}, "CCSD(T) on a cluster against r²SCAN+rVV10": {"on_each_member's_sign": {"agree": 2, "disagree": 0}, "on_each_pair's_order": {"agree": 1, "disagree": 0}, "mean_difference": 0.2, "mean_absolute_difference_as_percent_of_the_mean_size": 21.1, "mean_absolute_difference_in_changes_between_members_as_percent_of_their_mean_size": 3.2}}}, {"quantity": "the adsorption energy, in eV", "methods_and_checks": ["Plane-wave PAW DFT on slabs in VASP 6.6.1, with no zero-point terms. A learned potential proposed the structures, r²SCAN+rVV10 converged them, and any other method is a single point on those. This sort of step missed our check against measurements. Against 4 measured apparent activation energies, of silanes with silica's OH and of water with Al–CH₃, with zero-point terms added, r²SCAN+rVV10 was off by 0.27 eV on average (31% of their mean size), and too low in 2. On the same structures the error was 0.26 eV (30%) in HSE06-D3(BJ), 0.28 eV (33%) in rev-vdW-DF2, 0.48 eV (56%) in RPBE. Of 5 differences over 0.3 eV between those cases, r²SCAN+rVV10 had the right sign in 3, and was off by 0.45 eV (55%) on average. One reference was measured in supercritical CO₂, and one is our slope through two measured rates. No barrier of a metal precursor, or on a nitride, was checked. As a rough test of energies, one molecule's ligand exchanges in r²SCAN+rVV10 released this share of a whole cycle's measured heat, which includes the film's condensation: 72% for Al₂O₃. These checks, and any counts of repeated searches, are from calculations in our DFT code, another code. On our DFT code's structures for 81 cases, VASP's barriers and energies differed from that code's by a mean 0.016 eV in r²SCAN+rVV10 (1.4% of their mean size), by 0.009 eV or less in HSE06-D3(BJ) and RPBE (under 1%), and by 0.031 eV in rev-vdW-DF2 (3%). In the 38 quickest of 64 cases that were repeated whole, r²SCAN+rVV10's values differed by a median 0.013 eV (1%). But three of those searches ended with another path or site, and had values up to fourfold, or 1.5 eV, apart. RPBE has no dispersion term, so can put a state that dispersion binds, as it does a large adsorbed molecule, far too high. The methods' agreement is therefore also counted without it. A value “on a cluster” is a hybrid's on the slab, corrected to the named method on a cluster that is cut from it, and so isn't independent of that hybrid's."], "members": [{"member": "HCOOH", "note": "Its own record lists a doubt. Its path starts with one bond already parted, for which no saddle was located.", "r²SCAN+rVV10": -0.73, "CCSD(T) on a cluster": -0.73, "HSE06-D3(BJ)": -0.74, "rev-vdW-DF2": -0.65, "RPBE": -0.18, "ωB97M-V on a cluster": -0.73}, {"member": "H₂", "note": "Its own record lists a doubt.", "r²SCAN+rVV10": -0.07, "CCSD(T) on a cluster": -0.08, "HSE06-D3(BJ)": -0.09, "rev-vdW-DF2": -0.07, "RPBE": 0.05, "ωB97M-V on a cluster": -0.08}, {"member": "H₂O₂", "note": "Its own record lists a doubt.", "r²SCAN+rVV10": -0.82, "CCSD(T) on a cluster": -0.72, "HSE06-D3(BJ)": -0.76, "rev-vdW-DF2": -0.76, "RPBE": -0.29, "ωB97M-V on a cluster": -0.72}, {"member": "MeOH", "note": "Its own record lists a doubt.", "r²SCAN+rVV10": -0.86, "CCSD(T) on a cluster": -0.82, "HSE06-D3(BJ)": -0.84, "rev-vdW-DF2": -0.81, "RPBE": -0.31, "ωB97M-V on a cluster": -0.82}, {"member": "N₂H₄", "r²SCAN+rVV10": -0.93, "CCSD(T) on a cluster": -0.89, "HSE06-D3(BJ)": -0.9, "rev-vdW-DF2": -0.88, "RPBE": -0.33, "ωB97M-V on a cluster": -0.89}, {"member": "iPrOH", "note": "Its own record lists a doubt.", "r²SCAN+rVV10": -0.92, "HSE06-D3(BJ)": -0.89, "rev-vdW-DF2": -0.84, "RPBE": -0.23, "ωB97M-V on a cluster": -0.89}], "agreement": {"margin": 0.03, "all methods but CCSD(T) on a cluster and RPBE and ωB97M-V on a cluster": {"on_each_member's_sign": {"agree": 6, "disagree": 0}, "on_each_pair's_order": {"agree": 12, "disagree": 0, "too_close_to_tell": 3}}, "all methods": {"on_each_member's_sign": {"agree": 5, "disagree": 1}, "on_each_pair's_order": {"agree": 9, "disagree": 2, "too_close_to_tell": 4}}, "HSE06-D3(BJ) against r²SCAN+rVV10": {"on_each_member's_sign": {"agree": 6, "disagree": 0}, "on_each_pair's_order": {"agree": 13, "disagree": 0, "too_close_to_tell": 2}, "mean_difference": 0.0183, "mean_absolute_difference_as_percent_of_the_mean_size": 3.9, "mean_absolute_difference_in_changes_between_members_as_percent_of_their_mean_size": 10.8}, "rev-vdW-DF2 against r²SCAN+rVV10": {"on_each_member's_sign": {"agree": 6, "disagree": 0}, "on_each_pair's_order": {"agree": 13, "disagree": 0, "too_close_to_tell": 2}, "mean_difference": 0.0533, "mean_absolute_difference_as_percent_of_the_mean_size": 7.4, "mean_absolute_difference_in_changes_between_members_as_percent_of_their_mean_size": 10.2}, "RPBE against r²SCAN+rVV10": {"on_each_member's_sign": {"agree": 5, "disagree": 1}, "on_each_pair's_order": {"agree": 10, "disagree": 2, "too_close_to_tell": 3}, "mean_difference": 0.507, "mean_absolute_difference_as_percent_of_the_mean_size": 70.2, "mean_absolute_difference_in_changes_between_members_as_percent_of_their_mean_size": 62.3}, "ωB97M-V on a cluster against r²SCAN+rVV10": {"on_each_member's_sign": {"agree": 6, "disagree": 0}, "on_each_pair's_order": {"agree": 13, "disagree": 0, "too_close_to_tell": 2}, "mean_difference": 0.0333, "mean_absolute_difference_as_percent_of_the_mean_size": 5.1, "mean_absolute_difference_in_changes_between_members_as_percent_of_their_mean_size": 13.8}, "CCSD(T) on a cluster against r²SCAN+rVV10": {"on_each_member's_sign": {"agree": 5, "disagree": 0}, "on_each_pair's_order": {"agree": 9, "disagree": 0, "too_close_to_tell": 1}, "mean_difference": 0.034, "mean_absolute_difference_as_percent_of_the_mean_size": 5.6, "mean_absolute_difference_in_changes_between_members_as_percent_of_their_mean_size": 14.1}}}, {"quantity": "the reaction energy, in eV", "methods_and_checks": ["Plane-wave PAW DFT on slabs in VASP 6.6.1, with no zero-point terms. A learned potential proposed the structures, r²SCAN+rVV10 converged them, and any other method is a single point on those. This sort of step missed our check against measurements. Against 4 measured apparent activation energies, of silanes with silica's OH and of water with Al–CH₃, with zero-point terms added, r²SCAN+rVV10 was off by 0.27 eV on average (31% of their mean size), and too low in 2. On the same structures the error was 0.26 eV (30%) in HSE06-D3(BJ), 0.28 eV (33%) in rev-vdW-DF2, 0.48 eV (56%) in RPBE. Of 5 differences over 0.3 eV between those cases, r²SCAN+rVV10 had the right sign in 3, and was off by 0.45 eV (55%) on average. One reference was measured in supercritical CO₂, and one is our slope through two measured rates. No barrier of a metal precursor, or on a nitride, was checked. As a rough test of energies, one molecule's ligand exchanges in r²SCAN+rVV10 released this share of a whole cycle's measured heat, which includes the film's condensation: 72% for Al₂O₃. These checks, and any counts of repeated searches, are from calculations in our DFT code, another code. On our DFT code's structures for 81 cases, VASP's barriers and energies differed from that code's by a mean 0.016 eV in r²SCAN+rVV10 (1.4% of their mean size), by 0.009 eV or less in HSE06-D3(BJ) and RPBE (under 1%), and by 0.031 eV in rev-vdW-DF2 (3%). In the 38 quickest of 64 cases that were repeated whole, r²SCAN+rVV10's values differed by a median 0.013 eV (1%). But three of those searches ended with another path or site, and had values up to fourfold, or 1.5 eV, apart. RPBE has no dispersion term, so can put a state that dispersion binds, as it does a large adsorbed molecule, far too high. The methods' agreement is therefore also counted without it. A value “on a cluster” is a hybrid's on the slab, corrected to the named method on a cluster that is cut from it, and so isn't independent of that hybrid's."], "members": [{"member": "HCOOH", "note": "Its own record lists a doubt.", "r²SCAN+rVV10": -0.2, "HSE06-D3(BJ)": -0.14, "rev-vdW-DF2": -0.15, "RPBE": -0.39}, {"member": "H₂", "note": "Its own record lists a doubt.", "r²SCAN+rVV10": 1.1, "CCSD(T) on a cluster": 1.07, "HSE06-D3(BJ)": 1.01, "rev-vdW-DF2": 1.07, "RPBE": 0.3, "ωB97M-V on a cluster": 1.07}, {"member": "H₂O₂", "note": "Its own record lists a doubt.", "r²SCAN+rVV10": -0.28, "HSE06-D3(BJ)": -0.15, "rev-vdW-DF2": -0.24, "RPBE": -0.58}, {"member": "MeOH", "note": "Its own record lists a doubt.", "r²SCAN+rVV10": -0.26, "HSE06-D3(BJ)": -0.19, "rev-vdW-DF2": -0.24, "RPBE": -0.49}, {"member": "N₂H₄", "r²SCAN+rVV10": -0.03, "HSE06-D3(BJ)": 0.01, "rev-vdW-DF2": -0.04, "RPBE": -0.35}, {"member": "iPrOH", "note": "Its own record lists a doubt.", "r²SCAN+rVV10": -0.34, "HSE06-D3(BJ)": -0.28, "rev-vdW-DF2": -0.3, "RPBE": -0.43}], "agreement": {"margin": 0.03, "all methods but RPBE and CCSD(T) on a cluster and ωB97M-V on a cluster": {"on_each_member's_sign": {"agree": 5, "disagree": 0, "too_close_to_tell": 1}, "on_each_pair's_order": {"agree": 13, "disagree": 0, "too_close_to_tell": 2}}, "all methods": {"on_each_member's_sign": {"agree": 5, "disagree": 0, "too_close_to_tell": 1}, "on_each_pair's_order": {"agree": 11, "disagree": 3, "too_close_to_tell": 1}}, "HSE06-D3(BJ) against r²SCAN+rVV10": {"on_each_member's_sign": {"agree": 5, "disagree": 0, "too_close_to_tell": 1}, "on_each_pair's_order": {"agree": 13, "disagree": 0, "too_close_to_tell": 2}, "mean_difference": 0.045, "mean_absolute_difference_as_percent_of_the_mean_size": 20.4, "mean_absolute_difference_in_changes_between_members_as_percent_of_their_mean_size": 14.9}, "rev-vdW-DF2 against r²SCAN+rVV10": {"on_each_member's_sign": {"agree": 5, "disagree": 0, "too_close_to_tell": 1}, "on_each_pair's_order": {"agree": 14, "disagree": 0, "too_close_to_tell": 1}, "mean_difference": 0.0183, "mean_absolute_difference_as_percent_of_the_mean_size": 8.6, "mean_absolute_difference_in_changes_between_members_as_percent_of_their_mean_size": 7.1}, "RPBE against r²SCAN+rVV10": {"on_each_member's_sign": {"agree": 5, "disagree": 0, "too_close_to_tell": 1}, "on_each_pair's_order": {"agree": 12, "disagree": 2, "too_close_to_tell": 1}, "mean_difference": -0.322, "mean_absolute_difference_as_percent_of_the_mean_size": 87.3, "mean_absolute_difference_in_changes_between_members_as_percent_of_their_mean_size": 50.1}}}]}